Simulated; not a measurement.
{"formula": "KCuCrSe2S", "space_group": "P2_1/m", "property": "plasma frequency and Fermi velocity", "method": {"name": "r²SCAN", "program": "The DFT code and BoltzTraP2 26.3.1", "known_error": "In our tests on 28 metals, its plasma frequencies missed the measured ones by 13% in the median and were mostly too high, most of all in the magnets Fe and FeSn, at 1.7 and 2.6 times the measured."}, "notes": ["BoltzTraP2 interpolated the bands from 1616 irreducible k-points. The sums over the Fermi surface are at 300 K, without spin–orbit coupling. The plasma frequency is Drude's, unscreened. All electrons are taken to have one mean free path λ, which isn't calculated. Correlations that make electrons heavier are left out.", "These are the figures of the magnetic order that is given, and can change much with that order.", "The remaining notes are on the crystal's structure and ground state.", "Without a U, r²SCAN can turn an insulating sulfide or selenide with moments into a metal, as r²SCAN did GaV₄S₈ in our tests, though most such metals had no gap in HSE06 either.", "r²SCAN can give a metal moments that are too large, or that the real one lacks, and can choose the wrong order."], "caution": "The crystal's structure or ground state is in some doubt; see the notes after the results.", "values": {"plasma_frequency_eV": 1.85, "rms_fermi_velocity_1e5_m_per_s": 3.27, "resistivity_times_mean_free_path_1e-16_ohm_m2": 49.0, "lowest_plasma_frequency_eV": 0.22, "highest_plasma_frequency_eV": 2.88, "resistivity_times_mean_free_path_along_best_axis_1e-16_ohm_m2": 20.3, "resistivity_times_mean_free_path_along_worst_axis_1e-16_ohm_m2": null, "spin_polarisation_of_current_percent": 0}, "structure": {"cell": {"a": 8.271, "b": 3.672, "c": 9.478, "beta": 113.53}, "sites": [["K", "2e", 0.2545, 0.25, 0.247], ["Cu", "2e", 0.4209, 0.25, 0.8974], ["Cr", "2e", 0.8302, 0.25, 0.3568], ["Se", "2e", 0.3812, 0.25, 0.6369], ["Se", "2e", 0.7396, 0.25, 0.057], ["S", "2e", 0.972, 0.25, 0.6304]], "relaxed_in": "r²SCAN", "starting_structure": "a calculated one from the Open Quantum Materials Database"}, "ground_state": {"method": "r²SCAN", "program": "dft", "energy_above_hull_meV_per_atom": 18, "magnetic_order": "ferromagnetic", "kind_of_order_is_decided_in_this_method": false}, "notes_on_the_results": {"notes": ["The plasma frequency is 2.88 eV along b, 1.38 along [101] and 0.22 at 9° from [10−1], with a root mean square of 1.85.", "The resistivity times λ is 20.3 × 10⁻¹⁶ Ω m² along b, 86.3 along [101] and 3100 at 9° from [10−1], with a harmonic mean of 49.0. A product of over 999 isn't given as a value, since it is only rough, and the k-mesh's noise can make it far too low.", "The mean plasma frequency is 1.31 eV for the majority spin and 1.30 eV for the minority spin, which add in squares. In these sums the two spins have 0.16 and 0.11 states per eV and atom, with root-mean-square velocities of 3.01 and 3.60 × 10⁵ m/s. With one relaxation time, the current's spin polarisation is 0%.", "The remaining notes are on the crystal's structure and ground state.", "The magnetic order is undecided, since the lowest states are too close to rank with confidence."]}, "run_times": {"this_property": ["r²SCAN single point with band energies, 9 runs (12 atoms, 360 k-points, spin-polarised): from 41 s (bands at 84 k-points) to 1.8 min (bands at 539 k-points) on 16 vCPUs (Intel Xeon), summing to 12 min.", "BoltzTraP2, band interpolation and Boltzmann transport, 4 runs (12 atoms, 11 bands): from 5 s (84 irreducible k-points) to 18 s (1,616 irreducible k-points) on 4 vCPUs (AMD EPYC), summing to 35 s.", "Together these used 3.2 vCPU-hours."]}}